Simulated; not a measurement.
{"formula": "Rb2RuBrCl5", "space_group": "I4mm", "property": "magnetic ground state among collinear orders", "method": {"name": "r²SCAN+rVV10", "program": "dft", "known_error": "On insulators without a U in our tests, it told rightly whether a magnet has a net moment or is an antiferromagnet in 124 of 135, missed measured ordered moments by 0.4 μB on average, and gave an order to 9 of 22 that really have none. Its competing phases and elements may have used any of our builds. Put on one zero, their energies agreed within 0.13 meV per atom in nine of ten, but about one magnetic run in fifty ended in another state."}, "notes": ["The moments are spins alone, and a site's is that within a sphere whose radius is about 0.4 of its atom's shortest bond. That holds only a third to three quarters of a 4d or 5d ion's spin.", "A label such as Cl2 counts that element's sites, in the structure's order.", "Without a U, the gap in r²SCAN+rVV10 of a compound with moments on an open d shell can be several times too narrow."], "caution": "Some of these results are doubtful; see the notes after them.", "structure": {"cell": {"a": 6.973, "c": 10.018}, "sites": [["Rb", "4b", 0, 0.5, 0], ["Ru", "2a", 0, 0, 0.2505], ["Br", "2a", 0, 0, 0.0022], ["Cl", "2a", 0, 0, 0.4863], ["Cl", "8c", 0.2365, 0.2365, 0.2498]], "relaxed_in": "r²SCAN+rVV10", "starting_structure": "a calculated one from the Alexandria database"}, "values": {"magnetic_order": "antiferromagnetic", "kind_of_order_is_decided_in_this_method": true, "net_moment_μB_per_formula_unit": 0.0, "site_moments_μB": {"Ru": [1.35, -1.35], "Cl2": [0.05, -0.05]}, "list_of_orders_from_another_structure_or_filling": [{"order": "spins opposed in half of the Ru–Ru pairs at 6.97 Å and half at 7.02 Å", "energy_meV_per_magnetic_atom": -58}, {"order": "the ground state's order (spins opposed in half of the Ru–Ru pairs at 6.97 Å and 3/4 at 7.02 Å)", "energy_meV_per_magnetic_atom": -54}, {"order": "spins opposed in 3/4 of the Ru–Ru pairs at 6.97 Å and 1/4 at 7.02 Å", "energy_meV_per_magnetic_atom": -50}, {"order": "spins opposed in all of the Ru–Ru pairs at 6.97 Å and none at 7.02 Å", "energy_meV_per_magnetic_atom": -31}, {"order": "parallel spins", "energy_meV_per_magnetic_atom": 0}]}, "ground_state": {"method": "r²SCAN+rVV10", "program": "dft", "energy_above_hull_meV_per_atom": 3}, "notes_on_the_results": {"notes": ["By their coarse meshes of k-points, the list's energies can be several meV off.", "Spins are opposed in 3/4 of the Ru–Ru pairs at 6.97 Å and in half at 7.03 Å. With its spins parallel, the net moment is 2.00 μB per formula unit, which counts the spin outside the spheres too.", "This is the lowest state found from ten collinear starts. The list's distances and energies, per Ru, are from rougher runs with fewer k-points, on the structure to which parallel spins first relaxed. With the two compared states relaxed and with the full k-points, this state lies 3.3 meV per Ru below parallel spins. The order that is lowest in the list ends 1.9 meV per Ru above this one. The list leaves out further states, from −26 up. In the list, the state at 0 is a metal.", "Parallel spins gain 60 meV per Ru on leaving the crystal's symmetry, under which the electrons share a degenerate level's orbitals equally. That comes from filling some of those orbitals rather than others, together with the distortion, and mostly from the filling if the atoms hardly move. The comparison of the orders allows for it.", "In its magnetic order, a distortion strains the crystal by up to 0.2%, which is averaged out in the structure that is given.", "The list is from before parallel spins gained 60 meV per Ru, so its differences hold much of that gain, and aren't couplings of the spins.", "The ground state leaves out spin–orbit coupling, which is strong on Ru, and can change or remove the moments, and with them the order and any gap."]}}